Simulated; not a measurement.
{"fragment": "CH2CH2OH", "formula": "C2H5O", "covered_by": "CH2CHCH2*, 3 in the cell, or 2.9 a nm²", "face": "Ru(0001)", "about": "Part of a network of reactions for the thermal atomic layer deposition of Ru on itself. The slab was cut from the crystal at rev-vdW-DF2's lattice (a = 2.711, c = 4.276 Å), and is 6.4 Å thick, with its lowest 50% of atoms held. In rev-vdW-DF2's tests of this slab with Cl, CO and an adatom, a finer k-mesh than the energies' moved an energy of adsorption by up to 0.01 eV (0.5%), a wider cell (where the site was the same) by 0.01 eV (0.6%), and more held layers by 0.07 eV (3.3%), where the percentages are of those energies' mean size.", "method": "Plane-wave PAW DFT in our DFT code. rev-vdW-DF2 made the structures and vibrations, from starts that learned potentials proposed, and r²SCAN+rVV10, optB88-vdW and RPBE are single points on those structures. optB88-vdW is close kin to rev-vdW-DF2, so their agreement shows little. RPBE has no dispersion, so it binds large fragments too weakly, to the slab and to each other. A star marks what is adsorbed. Energies are electronic, with no zero-point energy unless they say so. PET-MAD ran with D3 dispersion. The slab is Ru64, with its lowest 32 atoms held, in a cell of 1.02 nm² by 22.5 Å, with a dipole correction. Its k-mesh is 2×2 shifted for structures and 3×3 shifted for energies, which are extrapolated from a Gaussian smearing of 0.2 eV. Each energy had a search for lower electronic states. rev-vdW-DF2's also tested for a magnet, and the other methods have spin only where it found one. In a bond or a structure the slab's atoms are marked (s) and the layer's (l), and z is from the slab's highest atom under the layer alone. Atoms count as bonded within 1.22 times the sum of their covalent radii plus 0.1 Å, and hollows of different stacking aren't told apart. Wavenumbers are with the slab held still, so by the reduced mass the stretch of a bond to one of its atoms is too low, by up to about half where that atom is much the lighter. The layer is held still too, so the stretch of a heavy atom's bond to one of its light atoms can be several times too low. The layer's copies are spectators, and whatever the equation names is added to them. Every structure has that same count, which stay whole on the slab but are arranged anew, and its energy is taken against the layer alone, as its own search arranged it, which needn't be the lowest way. What is added can squeeze the spectators into the rest of a small cell, which can cost more than on a wide face at this coverage. Only a metal atom that is added, bare or in a complex, may bond to spectators, and not if one of its ligands is their like. Any other bond to one counts as another species, and so as another step. Whether such a layer would form, or last at a process's temperature, isn't tested here.", "the_layer_alone_in_rev-vdW-DF2": {"copies_by_their_bonds": {"C to 1 Ru (×3)": 2, "C to 1 Ru; C to 2 Ru (×2)": 1}}, "known_errors": ["Against 9 binding energies of H, O and small molecules on Ru, Rh and Ir, derived from measurements, the mean absolute error was 0.33 eV (29% of the mean size) in rev-vdW-DF2, 0.49 (43%) in r²SCAN+rVV10, 0.33 (29%) in optB88-vdW and 0.29 (25%) in RPBE. In rev-vdW-DF2, all of them were too strong. RPBE's error is mostly that of NH₃ and two alkanes, which it binds too weakly or not at all. In rev-vdW-DF2, 7 differences between them of over 0.2 eV (0.61 on average) were 25% off, and 100% had the right sign. So rev-vdW-DF2 missed our pass mark (0.2 eV and 25%, with differences under 50% off and 85% right in sign). Trends between faces are barely tested. No measured case had a halogen, a precursor or a large ligand, or was on Mo or a compound.", "That check is of clean faces. Among spectators only two values were checked, water's binding among O on Ru and CO's barrier to burning among O on Rh (with 0.44 of a layer, against the measured 0.5), and the mean absolute error was 0.18 eV (20% of the mean size) in rev-vdW-DF2, 0.33 (37%) in r²SCAN+rVV10, 0.18 (21%) in optB88-vdW and 0.27 (30%) in RPBE. These are too few for a pass.", "A lower arrangement may exist. A fragment that is no step's reactant has seldom had such a start.", "Of 161 random states and tops on covered faces, a search twice as long from another seed found one lower by over 0.1 eV for 29 (18%), by 1.12 eV at most, and only a higher one for 25. It found one for 1 of the 2 that had none.", "In 14 random cases with no spin in the narrower cells, VASP's r²SCAN+rVV10 gave the saddles' heights over their two ends within 0.008 eV of this program's on average (1.0% of their mean size), and 0.04 eV at worst."], "search": "The learned potential PET-MAD relaxed 72 starts, and then 32 changes to the lowest. Some were set aside, as it bonded to a spectator (9 starts); a spectator broke up (7 starts); it broke up (3 starts). Another learned potential relaxed the lowest again. DFT relaxed 5 of the proposed structures.", "reaction": "2 CH4(g) + H2O(g) → CH2CH2OH* + 2.5 H2(g)", "its_energy_eV": {"covered": {"rev-vdW-DF2": 1.48, "r²SCAN+rVV10": 1.47, "optB88-vdW": 1.44, "RPBE": 3.06, "range": "1.62 eV, 87% of their mean size (0.04 eV without RPBE)", "signs": "agree"}, "clean": {"rev-vdW-DF2": 1.19, "r²SCAN+rVV10": 1.17, "optB88-vdW": 1.22, "RPBE": 2.5}}, "rise_from_the_clean_face_eV": {"rev-vdW-DF2": 0.28, "r²SCAN+rVV10": 0.3, "optB88-vdW": 0.22, "RPBE": 0.55, "range": "0.33 eV, 98% of their mean size (0.08 eV without RPBE)", "signs": "agree"}, "in_rev-vdW-DF2": {"bonded": "C to 1 Ru; O to 1 Ru", "bonded_on_the_clean_face": "C to 2 Ru; H to 1 Ru; O to 1 Ru", "bonds_to_the_slab_Å": {"C1–Ru(s)": [2.17], "O7–Ru(s)": [2.28]}, "own_bonds_Å": {"C1–H2": 1.14, "C1–H3": 1.11, "C1–C4": 1.52, "C4–H5": 1.1, "C4–H6": 1.11, "C4–O7": 1.45, "O7–H8": 0.99}, "bader_charge_e": -0.33, "bader_charges_e": {"C1": -0.24, "H2": -0.04, "H3": 0.0, "C4": 0.46, "H5": 0.02, "H6": 0.0, "O7": -1.05, "H8": 0.52}, "work_function_eV": {"the_layer_alone": 3.92, "with_it": 3.71}, "wavenumbers_cm-1": "96 141 160 224 246 377 431 563 599 872 911 996 1048 1102 1205 1289 1318 1348 1430 2545 2879 2921 2975 3275", "to_the_nearest_spectators_Å": ["H3–H(l) 2.08", "H5–H(l) 2.12", "O7–H(l) 2.26"], "structure_Å": "C1 0.00 0.00 1.93; H2 -0.27 1.11 1.96; H3 0.97 -0.02 2.45; C4 -1.04 -0.70 2.79; H5 -0.83 -1.78 2.89; H6 -1.10 -0.26 3.81; O7 -2.36 -0.62 2.21; H8 -2.58 0.34 2.08; Ru(s) 0.41 -0.88 -0.01; Ru(s) -2.29 -0.92 -0.05; H(l) 2.66 1.17 2.16; H(l) 1.06 -2.71 2.62; H(l) -3.70 -2.41 2.51"}, "run_times": ["a search for a fragment's layers with the learned potential PET-MAD (136 atoms): 3,846 s on 16 vCPUs (AMD EPYC).", "anneals by molecular dynamics, and relaxations with a learned potential, and not DFT (88 atoms): 125 s on one shared H100.", "relaxations with a learned potential, and not DFT, 2 runs (88 to 96 atoms): 2 s each on one shared H100.", "rev-vdW-DF2 relaxation of a slab in our DFT code, 9 runs (88 to 96 atoms): 64 to 726 s each on 16 vCPUs (AMD EPYC, Intel Xeon).", "rev-vdW-DF2 single point on a slab in our DFT code, with a search for lower electronic states, 5 runs (88 to 96 atoms): 33 to 635 s each on 16 vCPUs (AMD EPYC, Intel Xeon).", "a search for a fragment's poses with the learned potential PET-MAD (72 atoms): 469 s on 16 vCPUs (AMD EPYC).", "a search for a fragment's poses among spectators with the learned potential PET-MAD (96 atoms): 425 s on 16 vCPUs (Intel Xeon).", "r²SCAN+rVV10 single point on a slab in our DFT code, with a search for lower electronic states, 2 runs (88 to 96 atoms): 179 to 200 s each on 16 vCPUs (Intel Xeon).", "optB88-vdW single point on a slab in our DFT code, with a search for lower electronic states, 2 runs (88 to 96 atoms): 106 to 111 s each on 16 vCPUs (Intel Xeon).", "RPBE single point on a slab in our DFT code, with a search for lower electronic states, 2 runs (88 to 96 atoms): 53 to 78 s each on 16 vCPUs (Intel Xeon).", "rev-vdW-DF2 force constants of an adsorbate by finite differences in our DFT code, 2 runs (96 atoms): 313 to 431 s each on 16 vCPUs (AMD EPYC, Intel Xeon)."]}